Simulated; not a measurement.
{"formula": "YAgOS", "space_group": "Pcca", "property": "band gap under pressure", "method": {"name": "r²SCAN, from cells of slightly less and more volume with the shape and atoms relaxed, at 0 K", "program": "dft", "known_error": "In our tests of r²SCAN on nine mostly stiff crystals without moments, the gap's dE/d ln V was on average 1.0 eV from the measured one and its dE/dP 7 meV per GPa, though a soft crystal's error per GPa can be many times that."}, "notes": ["The remaining notes are on the crystal's structure and ground state.", "r²SCAN puts Cu's and Ag's filled d levels too high, so such a compound's gap is typically 0.6 to 1.1 eV too narrow, and can close."], "caution": "Some of these results are doubtful; see the notes after them.", "structure": {"cell": {"a": 5.407, "b": 9.302, "c": 5.518}, "sites": [["Ag", "4d", 0.25, 0, 0.1329], ["Y", "4c", 0, 0.3796, 0.25], ["O", "4e", 0.25, 0.5, 0.001], ["S", "4c", 0, 0.787, 0.25]], "relaxed_in": "r²SCAN", "starting_structure": "a calculated one from the Open Quantum Materials Database"}, "values": {"gap_slope_with_pressure_meV_per_GPa": null, "gap_slope_with_log_volume_eV": null, "least_direct_gap_slope_with_log_volume_eV": null, "hydrostatic_bulk_modulus_GPa": 80.9}, "ground_state": {"method": "r²SCAN", "program": "dft", "energy_above_hull_meV_per_atom": 52, "band_gap_eV": 2.62, "magnetic_order": "none"}, "notes_on_the_results": {"notes": ["With 2% less and more volume (steps of 0.02 in ln V), and the shape and atoms relaxed, the pressure changes by +1.69 and −1.54 GPa, which is a bulk modulus of 80.9 GPa. Each 1% of volume changes a by 0.28%, b by 0.45% and c by 0.27%.", "The r²SCAN gap changes by +45 meV when squeezed and by −57 meV when stretched. Those make no single slope. The squeezed side alone gives a dE/d ln V of −2.24 eV and the stretched side −2.86, and neither counts as a result.", "The least direct gap changes by −5 meV when squeezed and by −11 meV when stretched. Those make no single slope. The squeezed side alone gives a dE/d ln V of 0.25 eV and the stretched side −0.54, and neither counts as a result."]}, "run_times": {"this_property": ["r²SCAN relaxation in a fixed cell, 8 runs (16 atoms, 150 k-points): from 7 s (1 step) to 41 s (4 steps) on 16 vCPUs, summing to 2.1 min.", "r²SCAN single point with band energies, 3 runs (16 atoms, 36 k-points): from 13 s (bands at 22 k-points) to 13 s (bands at 23 k-points) on 4 vCPUs (AMD EPYC), summing to 39 s.", "Together these used 37 vCPU-minutes."]}}